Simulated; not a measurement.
{"fragment": "CHNH2", "formula": "CH3N", "face": "ZrSi₂(021)", "about": "Part of a network of reactions for the thermal atomic layer deposition of ZrSi2 on itself. The slab was cut from the crystal at rev-vdW-DF2's lattice (a = 3.698, b = 14.789, c = 3.674 Å), and is 8.9 Å thick, with its lowest 56% of atoms held and Si outermost. In rev-vdW-DF2 it had the lowest surface energy, by only 2.8%, of 36 endings of 9 low-index faces that aren't polar, each in its smallest cell, at chemical potentials midway between those of the film's equilibria with its two neighbouring solids. In rev-vdW-DF2's tests of this slab with Cl, CO and an adatom, a finer k-mesh than the energies' moved an energy of adsorption by up to 0.02 eV (1.3%), a wider cell (where the site was the same) by 0.03 eV (2.3%), and more held layers by 0.10 eV (7.1%), where the percentages are of those energies' mean size. By rev-vdW-DF2's static energies this ending would take up more Si even at the film's Si-poor limit, so a lone fragment here binds to a face that would probably be partly covered.", "method": "Plane-wave PAW DFT. rev-vdW-DF2 made the structures and vibrations, from starts that learned potentials proposed, and r²SCAN+rVV10, optB88-vdW and RPBE are single points on those structures. optB88-vdW is close kin to rev-vdW-DF2, so their agreement shows little, and RPBE has no dispersion, so it binds large fragments too weakly. A star marks what is adsorbed. Each fragment is alone in its cell on a clean face, where a film that grows is crowded and rough. Energies are electronic, with no zero-point energy unless they say so. The slab is Zr18Si36, with its lowest 30 atoms held, in a cell of 0.92 nm² by 25 Å, with a dipole correction. Its k-mesh is 2×2 shifted for structures and 3×3 for energies, which are extrapolated from a Gaussian smearing of 0.2 eV. Each energy had a search for lower electronic states. rev-vdW-DF2's also tested for a magnet, and the other methods have spin only where it found one. Free molecules and solids were relaxed in rev-vdW-DF2 too, in cells and meshes of their own, and each method has one cutoff for them and the slab. Atoms count as bonded within 1.22 times the sum of their covalent radii plus 0.1 Å, and hollows of different stacking aren't told apart. Wavenumbers are with the slab held still, so by the reduced mass the stretch of a bond to one of its atoms is too low, by up to about half where that atom is much the lighter.", "search": "The learned potential PET-MAD relaxed 40 starts, which were made by docking it at random sites. It then tried 16 changes to the lowest. Another learned potential relaxed 96 more starts. DFT relaxed 4 of the proposed structures.", "known_errors": ["Against 9 binding energies of H, O and small molecules on Ru, Rh and Ir, derived from measurements, the mean absolute error was 0.33 eV (29% of the mean size) in rev-vdW-DF2, 0.49 (43%) in r²SCAN+rVV10, 0.33 (29%) in optB88-vdW and 0.29 (25%) in RPBE. In rev-vdW-DF2, all of them were too strong. RPBE's error is mostly that of NH₃ and two alkanes, which it binds too weakly or not at all. In rev-vdW-DF2, 7 differences between them of over 0.2 eV (0.61 on average) were 25% off, and 100% had the right sign. So rev-vdW-DF2 missed our pass mark (0.2 eV and 25%, with differences under 50% off and 85% right in sign). Trends between faces are barely tested. No measured case had a halogen, a precursor or a large ligand, or was on Mo or a compound.", "A random 75 early fragments were searched again, about three times as hard and from another seed. In rev-vdW-DF2 that found a state over 0.1 eV lower (3% of a mean formation energy) in 6 of them, by at most 0.8 eV. The larger ones among them had had about 50 to 65 starts on PET-MAD, where later ones have 112."], "formation_energy_eV": {"reaction": "CH4(g) + NH3(g) → CHNH2* + 2 H2(g)", "rev-vdW-DF2": 0.66, "r²SCAN+rVV10": 0.78, "optB88-vdW": 0.68, "RPBE": 1.5, "range": "0.84 eV, 93% of their mean size (0.12 eV without RPBE)", "signs": "agree"}, "in_rev-vdW-DF2": {"bonded": "C to 1 Si and 1 Zr; N to 1 Zr", "bonds_to_the_slab_Å": {"C1–Si(s)": [1.82], "C1–Zr(s)": [2.42], "N3–Zr(s)": [2.42]}, "own_bonds_Å": {"C1–H2": 1.09, "C1–N3": 1.4, "N3–H4": 1.03, "N3–H5": 1.02}, "bader_charge_e": -0.84, "bader_charges_e": {"C1": -0.56, "H2": 0.07, "N3": -1.13, "H4": 0.39, "H5": 0.4}, "work_function_eV": {"clean": 4.95, "with_it": 4.19}, "d_band_centre_of_the_bonded_atoms_when_clean_eV": 1.3, "largest_move_of_a_slab_atom_Å": 0.25, "wavenumbers_cm-1": "112 232 286 367 562 578 646 741 1036 1168 1299 1561 3043 3271 3446", "poses_and_their_eV_above_it_on_the_structures_mesh": [["C to 1 Si and 1 Zr; N to 1 Zr", 0.0], ["C to 1 Si and 2 Zr; N to 1 Zr", 0.19], ["C to 1 Si and 1 Zr; N to 1 Zr", 0.23], ["C to 2 Si; N to 1 Zr", 0.47]], "structure_Å": "C1 0.00 0.00 0.79; H2 -0.61 -0.78 1.25; N3 -0.23 1.30 1.26; H4 0.55 1.96 1.26; H5 -0.84 1.41 2.08; Zr(s) -1.19 1.18 -0.96; Si(s) 1.16 -0.40 -0.56"}, "run_times": ["a search for a fragment's poses with the learned potential PET-MAD (59 atoms): 106 s on 16 vCPUs (AMD EPYC).", "relaxations with a learned potential, and not DFT (59 atoms): 10 s on one shared H100.", "rev-vdW-DF2 relaxation of a slab, 5 runs (54 to 59 atoms): 18 to 102 s each on 16 vCPUs (AMD EPYC, Intel Xeon).", "rev-vdW-DF2 single point on a slab, with a search for lower electronic states, 3 runs (54 to 59 atoms): 11 to 139 s each on 16 vCPUs (AMD EPYC).", "r²SCAN+rVV10 single point on a slab, with a search for lower electronic states, 2 runs (54 to 59 atoms): 105 to 290 s each on 16 vCPUs (Intel Xeon).", "optB88-vdW single point on a slab, with a search for lower electronic states, 2 runs (54 to 59 atoms): 40 to 50 s each on 16 vCPUs (AMD EPYC, Intel Xeon).", "RPBE single point on a slab, with a search for lower electronic states, 2 runs (54 to 59 atoms): 16 to 18 s each on 16 vCPUs (AMD EPYC).", "rev-vdW-DF2 force constants of an adsorbate by finite differences in the DFT code (59 atoms): 256 s on 16 vCPUs (Intel Xeon)."]}